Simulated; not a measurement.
{"formula": "Ba3Au3Zn2", "space_group": "Cmcm", "property": "relaxed structure and formation energy", "method": {"name": "r²SCAN", "program": "dft", "known_error": "On alloys and other crystals with few anions or none in our tests, it missed measured formation enthalpies by 0.05 eV per atom and volumes by 1.5% on average. Its competing phases and elements may have used any of our builds. Put on one zero, their energies agreed within 0.13 meV per atom in nine of ten, but about one magnetic run in fifty ended in another state."}, "notes": ["A learned potential took the relaxation's first steps, and DFT finished it. No distortion of lower symmetry was looked for, except any that an order of spins or orbitals brings, so the crystal may be unstable against one.", "The values with spin–orbit coupling rest on a further run, with no atom moved. All the others leave it out.", "The hull is built from a list of measured and predicted phases of these elements, in the same method. Most of those were relaxed by a learned potential and then loosely by DFT, which in a few left the potential's cell as it was.", "In our tests the cohesive energies of 22 transition metals missed by 0.4 eV per atom on average, and a compound carries its elements' errors in proportion.", "The states at the Fermi level are averaged over about 0.1 eV.", "A label such as Ba1 counts that element's sites, in the structure's order.", "The formation energy is relative to bcc Ba, fcc Au and hcp Zn.", "Our list of phases has no other structure of this formula, so none was compared."], "values": {"formation_energy_eV_per_atom": -0.613, "energy_above_hull_meV_per_atom": 26, "cohesive_energy_eV_per_atom": 3.03, "band_gap_eV": 0.0, "states_at_fermi_level_per_eV_per_atom": 0.67, "unenhanced_sommerfeld_coefficient_mJ_per_K2_per_mol_of_atoms": 1.58, "density_g_per_cm3": 7.95, "volume_Å3_per_atom": 29.61, "magnetic_order": "none", "formation_energy_with_spin_orbit_eV_per_atom": -0.617, "band_gap_with_spin_orbit_eV": 0.0, "states_at_fermi_level_with_spin_orbit_per_eV_per_atom": 0.61, "dimensions_of_bonding": 3, "is_polar": false, "nearest_neighbours_Å": {"Au–Zn": 2.66, "Ba–Au": 3.31, "Ba–Zn": 3.43}, "neighbours": {"Ba1": "5 Au (2 at 3.31, 2 at 3.33 and 1 at 3.62 Å), 4 Zn at 3.43 Å and 6 Ba (4 at 4.34 and 2 at 4.42 Å)", "Ba2": "4 Zn (2 at 3.43 and 2 at 3.53 Å), 7 Au (3 at 3.44, 2 at 3.55 and 2 at 3.72 Å) and 4 Ba (2 at 4.34, 1 at 4.36 and 1 at 4.42 Å)", "Au1": "2 Zn at 2.71 Å (118° apart) and 7 Ba (2 at 3.33, 1 at 3.62 and 4 at 3.72 Å)", "Au2": "2 Zn at 2.66 Å, 1 Au at 2.93 Å and 6 Ba (1 at 3.31, 3 at 3.44 and 2 at 3.55 Å)", "Zn": "3 Au (2 at 2.66 and 1 at 2.71 Å) and 6 Ba (4 at 3.43 and 2 at 3.53 Å)"}, "lowest_mixture_of_other_formulas": [{"formula": "BaAu", "space_group": "Pnma", "share_of_atoms": 0.464, "formation_energy_eV_per_atom": -0.789, "structure_is_from": "the Materials Project"}, {"formula": "Ba3Au4Zn2", "space_group": "C2/m", "share_of_atoms": 0.321, "formation_energy_eV_per_atom": -0.676, "structure_is_from": "Alexandria"}, {"formula": "BaZn5", "space_group": "Cmcm", "share_of_atoms": 0.214, "formation_energy_eV_per_atom": -0.26, "structure_is_from": "the Materials Project"}], "energy_above_that_mixture_meV_per_atom": 26}, "structure": {"cell": {"a": 4.625, "b": 12.026, "c": 17.039}, "sites": [["Ba", "4c", 0, 0.0824, 0.25], ["Ba", "8f", 0, 0.3741, 0.092], ["Au", "4c", 0, 0.7815, 0.25], ["Au", "8f", 0, 0.0924, 0.0559], ["Zn", "8f", 0, 0.334, 0.6134]], "relaxed_in": "r²SCAN", "before_relaxation": {"source": "a calculated one from the Alexandria database", "space_group": "Cmcm", "cell": {"a": 4.698, "b": 12.141, "c": 17.065}, "sites": [["Ba", "4c", 0, 0.089, 0.25], ["Ba", "8f", 0, 0.3771, 0.094], ["Au", "4c", 0, 0.7891, 0.25], ["Au", "8f", 0, 0.095, 0.0538], ["Zn", "8f", 0, 0.3306, 0.6114]]}}, "notes_on_the_results": {"notes": ["The relaxed crystal is itself among the listed phases, one from Alexandria.", "No lower state came from starting with parallel or opposed spins."]}, "run_times": {"relaxation_and_ground_state": ["The learned potential PET-MAD, first guess at the structure, which DFT may not use (16 atoms): 11 s on 4 vCPUs (AMD EPYC).", "r²SCAN single point, 2 runs (16 atoms): 24 s (96 k-points, light settings) and 39 s (24 k-points, spin-polarised) on 4 vCPUs (AMD EPYC).", "r²SCAN single point, 9 runs: from 13 s (16 atoms, 192 k-points) to 44 s (32 atoms, 48 k-points, spin-polarised, light settings) on 16 vCPUs (AMD EPYC), summing to 3.3 min.", "r²SCAN relaxation (16 atoms, 96 k-points, 5 steps): 20 s on 16 vCPUs (AMD EPYC).", "r²SCAN single point with band energies (16 atoms, 120 k-points, bands at 112 k-points): 31 s on 16 vCPUs (AMD EPYC).", "r²SCAN single point with density of states (16 atoms, 54 k-points, 432-point k-mesh for the density of states): 20 s on 16 vCPUs (AMD EPYC).", "r²SCAN+SOC single point with density of states (16 atoms, 54 k-points, 432-point k-mesh for the density of states): 74 s on 16 vCPUs (AMD EPYC).", "Together these used 96 vCPU-minutes."]}}